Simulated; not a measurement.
{"formula": "Tl3U2PuTe6", "space_group": "C2/m", "property": "magnetic ordering temperature, exchange couplings and magnons", "method": {"name": "r²SCAN+rVV10 fit to collinear orders' energies, with a classical Monte Carlo", "program": "The DFT code and UppASD 6.0.2", "known_error": "Our tests had too few crystals with such spins to give its error."}, "notes": ["The Curie–Weiss temperature is much rougher than an ordering temperature, and can have the wrong sign where couplings compete.", "The remaining notes are on the crystal's structure and ground state.", "A partly filled 5f shell has several states in r²SCAN, and a calculation can end in one that is up to 0.1 eV per atom above the lowest, with another gap and another ranking of the magnetic orders.", "The ground state's moments on uranium and plutonium are the spins alone, without the orbital moments that spin–orbit coupling brings. The real moments on uranium and plutonium, and their order, may be quite different, or they may vanish.", "The ground state leaves out spin–orbit coupling, which may narrow or close its gap.", "r²SCAN+rVV10 can choose the wrong magnetic order, or give one to a crystal that really has none."], "caution": "Some of these results are doubtful; see the notes after them.", "structure": {"cell": {"a": 7.779, "b": 13.416, "c": 8.552, "beta": 107.43}, "sites": [["Tl", "2a", 0, 0, 0], ["Tl", "4g", 0, 0.3333, 0], ["U", "4h", 0, 0.1668, 0.5], ["Pu", "2d", 0, 0.5, 0.5], ["Te", "4i", 0.2397, 0, 0.721], ["Te", "8j", 0.2414, 0.3332, 0.7218]], "relaxed_in": "r²SCAN+rVV10", "starting_structure": "a calculated one from the Alexandria database"}, "values": {"neel_temperature_K": null}, "ground_state": {"method": "r²SCAN+rVV10", "program": "dft", "energy_above_hull_meV_per_atom": 0, "magnetic_order": "antiferromagnetic"}, "notes_on_the_results": {"notes": ["The fit is too poor for any of the figures below to be given as a value. Such a misfit comes from couplings of more than two spins, from orbitals that are filled differently in different orders, or from longer couplings than could be fitted.", "The couplings are from the energies of collinear orders, with the relaxed crystal held. 25 runs were made, in cells of up to 24 atoms, of which 2 are left out, 1 for moments that changed their sizes or directions and 1 for failing to finish. The k-meshes have 24 to 48 points.", "They are fitted to E = −Σ J e·e over pairs of unit vectors, so a positive J favours parallel spins. There are 8 couplings, out to 8.6 Å, which take in those of longer bonds. Of the couplings, 5 are too small to tell from none, and taken as none. The fit has no separate term for 4 bonds within that reach, the shortest at 7.78 Å, so their couplings are either missing or taken in by others. The fit misses the energies by 6.2 meV per spin, where those energies span 42 meV per spin. The spins are U 3.0 and Pu 5.1 μB, by the orders' net moments. Spin–orbit coupling is left out, and the functional describes the f moments of Pu and U badly, so what follows may be far from the truth.", "The chief couplings in meV, each with the first atom's number of such neighbours: U–Pu +10.2 (1 at 4.47 Å), +8.0 (2 at 4.49 Å); U–U +7.7 (2 at 4.48 Å).", "All of one atom's couplings add up to: U +41.5, Pu +52.3 meV.", "In the model this order is stable against every small turn, so no spiral, canting or other order lies lower.", "In a classical Monte Carlo (UppASD) it orders at 80 K, against 176 K in mean field. In one direction its order has next to no stiffness, since its layers or chains are hardly coupled or since couplings cancel, and a lone layer or chain of such spins never quite orders. So the Monte Carlo's figure is only an estimate: the temperature at which the order spreads across the finite sample that was simulated, or across one of its layers. Whether and where the real crystal orders would depend on its anisotropy and on quantum fluctuations, which are left out. The Curie–Weiss temperature is +165 K for these classical spins.", "Magnons, by UppASD's linear spin-wave theory without anisotropy: their band is 39 meV wide, and a softer mode lies below the long waves, so no speed is given for them.", "With the same couplings, quantum spins that all had one S would have mean-field and Curie–Weiss temperatures (S + 1)/S times as large as these classical ones. But the model's moments differ in size, and if the real spins do too, no such factor holds.", "The remaining notes are on the crystal's structure and ground state.", "In r²SCAN+rVV10, a gap as narrow as this crystal's is often half the real one, or less."]}, "run_times": {"this_property": ["r²SCAN+rVV10 single point, 24 runs (spin-polarised): from 2.1 min (12 atoms, 48 k-points) to 64 min (24 atoms, 32 k-points) on 16 vCPUs, summing to 8.1 h.", "r²SCAN+rVV10 single point (24 atoms, 32 k-points, spin-polarised): 33 min on 32 vCPUs (Intel Xeon).", "r²SCAN+rVV10 single point, with its SCF unconverged, 2 runs (24 atoms, 32 k-points, spin-polarised): 6.2 to 30 min each on 16 vCPUs.", "r²SCAN+rVV10 single point, unfinished (24 atoms, 32 k-points, spin-polarised): 5.0 h on 16 vCPUs (Intel Xeon).", "UppASD, classical Heisenberg Monte Carlo temperature scan with the model's ground state and spin waves (6 spins and 16 couplings per cell, supercells of some thousands of spins): 40 s on 16 vCPUs (AMD EPYC).", "Together these used 237 vCPU-hours."]}}